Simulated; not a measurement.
{"formula": "ScTa5C4", "space_group": "C2/m", "property": "optical response and colour of a metal", "method": {"name": "r²SCAN", "program": "dft", "known_error": "In our tests on 21 metals, its reflectance near 633 nm missed the measured one by 4 percentage points in the median, but by 19 to 28 in copper, TiN and AuAl₂, and in an earlier test by 38 in VN."}, "notes": ["The spectrum is that of independent particles, without local fields or spin–orbit coupling. The free electrons' damping isn't calculated, but taken as 0.1 eV. The transitions between bands are smeared by 0.1 eV, and their lifetimes, which would smooth peaks and dips, are left out.", "A reflectance is a flat surface's at normal incidence, and the colour is that of its mirror reflection in daylight. They and ε are means over polarisations. The film is free-standing and has that mean ε, and the sunlight is AM1.5G. The sphere is far smaller than the wavelength, and a value for a range is a mean over photon energy.", "The lowest plasmon is taken as the first energy at which ε₁ rises through zero with an ε₂ under 2, or under 5 if that zero is sharp. The strongest peak of energy loss can lie far higher. Over 8 eV ε₁ often grazes zero, so the plasmon can be many eV wide, and another zero could have counted. Its energy hasn't been tested against measurement."], "values": {"unscreened_plasma_energy_of_free_electrons_eV": 3.24, "least_unscreened_plasma_energy_over_polarisations_eV": 2.65, "polarisation_of_plasmon_and_onset": "in the direction in which the crystal conducts best", "lowest_plasmon_eV": 22.04, "interband_onset_eV": null, "reflectance_percent": {"450 nm": 45, "550 nm": 51, "633 nm": 51, "650 nm": 52}, "permittivity_at_633_nm": {"ε1": 4.1, "ε2": 20}, "interband_ε2": {"0.5 eV": 36, "0.75 eV": 31, "1 eV": 28, "1.25 eV": 26, "1.5 eV": 24, "2 eV": 20, "3 eV": 13, "5 eV": 11}, "colour_CIELAB": {"L*": 76, "a*": -1, "b*": 5, "C*": 5}, "sunlight_absorbed_by_an_opaque_piece_percent": 47, "daylight_through_a_10_nm_film_percent": 24, "width_of_hyperbolic_range_eV": 0.0, "absorption_of_a_small_sphere_in_water_um2_per_um3": {"400 to 700 nm": 14, "700 to 1350 nm": 4.7}, "mean_interband_ε2_from_800_to_2500_nm": 29}, "structure": {"cell": {"a": 13.601, "b": 3.136, "c": 6.344, "beta": 104.69}, "sites": [["Sc", "2a", 0, 0, 0], ["Ta", "2c", 0, 0, 0.5], ["Ta", "4i", 0.3316, 0, 0.675], ["Ta", "4i", 0.338, 0, 0.1552], ["C", "4i", 0.17, 0, 0.0886], ["C", "4i", 0.4949, 0, 0.7381]], "relaxed_in": "r²SCAN", "starting_structure": "a calculated one from the Alexandria database"}, "ground_state": {"method": "r²SCAN", "program": "dft", "energy_above_hull_meV_per_atom": 103, "magnetic_order": "none"}, "notes_on_the_results": {"notes": ["The free electrons' plasma energy is 3.24 eV (3.7 along b, 3.3 at 6° from c and 2.7 nearly perpendicular to the bc plane). The plasmon is given for light polarised in the direction in which the crystal conducts best. That polarisation's ε₁ first rises through zero at 1.12 eV, but with an ε₂ of 27 that is too damped to count as a plasmon. The lowest zero that is sharp, or has little loss, is the plasmon at 22.04 eV.", "For light polarised in the direction in which the crystal conducts best, the ε₂ of the transitions between bands is already over 1 at 0.3 eV, the lowest energy that is looked at, so no onset is given. A clear window, in which it stays under 1 just above the plasmon, is looked for only where the plasmon lies under 5 eV.", "The absorption of a small sphere of it in water has no strong, clear peak between 0.5 and 5 eV, but rises to 42 μm² per μm³ by 5 eV. The sphere's plasmon needs ε₁ near −3.5 and a small ε₂.", "From 6.15 eV to 7.41 eV, ε₁ is negative for one polarisation and positive for another, and that is the widest of several such stretches. But to count as hyperbolic it has to be larger in size than ε₂ in both, and no such range is 0.05 eV wide. Within that stretch it comes nearest at 6.72 eV, where ε is −0.71 + 8.5i at 6° from a and 0.78 + 8.3i along b."]}, "run_times": {"this_property": ["r²SCAN single point with independent-particle optics (10 atoms, 525 k-points, 119 bands, k·p interpolation between the k-points): 43 s on 16 vCPUs (AMD EPYC)."]}}